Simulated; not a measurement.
{"formula": "Ag3SbCl2F6", "space_group": "C2/m", "property": "spin–orbit splittings at the band edges", "method": {"name": "r²SCAN with spin–orbit coupling", "program": "dft", "known_error": "In our tests on 11 semiconductors with no atom heavier than tellurium, r²SCAN's split-off energies were typically 5% under the measured ones (in Carrier and Wei, arXiv:cond-mat/0403409), while its gaps are usually too narrow, and its spin splittings have had only one test against measurement (Sakano et al., arXiv:1205.3005)."}, "notes": ["The bands, and so the gap, were made self-consistent with spin–orbit coupling, with no atom moved.", "The crystal has an inversion, which with time reversal keeps every level twofold, so no band's spins are split.", "The remaining notes are on the crystal's structure and ground state.", "r²SCAN puts Cu's and Ag's filled d levels too high, so such a compound's gap is typically 1 to 2 eV too narrow, and can close."], "structure": {"cell": {"a": 13.509, "b": 6.952, "c": 4.694, "beta": 93.95}, "sites": [["Ag", "2a", 0, 0, 0], ["Ag", "4f", 0.25, 0.25, 0.5], ["Sb", "2d", 0, 0.5, 0.5], ["Cl", "4i", 0.1814, 0, 0.1702], ["F", "4i", 0.3912, 0, 0.7342], ["F", "8j", 0.0643, 0.3042, 0.7266]], "relaxed_in": "r²SCAN", "starting_structure": "a calculated one from the Alexandria database"}, "values": {"r²SCAN_gap_without_the_coupling_eV": 1.9, "r²SCAN_gap_with_the_coupling_eV": 1.86, "valence_top_at": "Γ", "conduction_bottom_at": "Γ", "valence_spin_splitting_meV": 0, "valence_spin_splitting_coefficient_α_eV_Å": 0, "conduction_spin_splitting_meV": 0, "conduction_spin_splitting_coefficient_α_eV_Å": 0}, "ground_state": {"method": "r²SCAN", "program": "dft", "energy_above_hull_meV_per_atom": 11, "magnetic_order": "none"}, "notes_on_the_results": {"notes": ["Without the coupling, neither edge is a threefold level that lies clear of the other bands, so no split-off energy is given."]}, "run_times": {"this_property": ["r²SCAN+SOC single point with band energies (12 atoms, 48 k-points, with a search for the band edges over many further k-points): 15 s on 16 vCPUs (Intel Xeon)."]}}